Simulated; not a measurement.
{"formula": "Ca4BiNTe", "space_group": "Cmcm", "property": "electric field gradients and quadrupole couplings", "method": {"name": "r²SCAN+rVV10", "program": "dft", "known_error": "In our tests on 74 crystals, 83 quadrupole couplings of various elements lay typically 10% from the measured ones, and within 25% four times in five, though small ones can be far off."}, "notes": ["The gradients are for atoms at rest. Vzz is the tensor's principal value of largest size. A coupling is the size of eQVzz/h, for the isotope's tabulated quadrupole moment Q (Stone, IAEA, INDC(NDS)-0833, 2021, and for Bi arXiv:2503.19488). A site's number counts its element's sites in the structure's order. The gradients are calculated with harder PAW data than usual, which can change the gradients at elements other than Bi by about a tenth.", "Spin–orbit coupling is left out, which can move the gradients at and beside Bi and Te. In our tests it moved some heavy elements' by next to nothing, and Bi's in Bi₂Se₃ by over half.", "The remaining notes are on the crystal's structure and ground state.", "Without spin–orbit coupling, the gap in r²SCAN+rVV10 of a compound of Pb, Bi or Po can be far wider than the real one, as it is in PbTe and Bi₂Te₃.", "With spin–orbit coupling a gap in r²SCAN+rVV10 is usually too narrow, so it needn't be nearer the real one than the gap without."], "values": {"sites": {"Ca1": {"Vzz_1e21_V_per_m2": -4.65, "asymmetry": 0.56, "isotope": "43Ca", "quadrupole_coupling_size_MHz": 4.58, "highest_NQR_line_MHz": 0.95}, "Ca2": {"Vzz_1e21_V_per_m2": -4.12, "asymmetry": 0.65, "isotope": "43Ca", "quadrupole_coupling_size_MHz": 4.07, "highest_NQR_line_MHz": 0.832}, "Ca3": {"Vzz_1e21_V_per_m2": -9.57, "asymmetry": 0.3, "isotope": "43Ca", "quadrupole_coupling_size_MHz": 9.44, "highest_NQR_line_MHz": 2.01}, "Bi": {"Vzz_1e21_V_per_m2": -12.5, "asymmetry": 0.19, "Vzz_axis": "along b (towards a neighbouring Ca)", "isotope": "209Bi", "quadrupole_coupling_size_MHz": 127, "highest_NQR_line_MHz": 21.1}, "N": {"Vzz_1e21_V_per_m2": 1.34, "asymmetry": 0.04, "isotope": "14N", "quadrupole_coupling_size_MHz": 0.664, "highest_NQR_line_MHz": 0.505}, "Te": {"Vzz_1e21_V_per_m2": -4.16, "asymmetry": 0.35}}}, "structure": {"cell": {"a": 6.768, "b": 15.988, "c": 6.774}, "sites": [["Ca", "4c", 0, 0.0943, 0.25], ["Ca", "4c", 0, 0.4029, 0.25], ["Ca", "8d", 0.25, 0.25, 0], ["Bi", "4c", 0, 0.8936, 0.25], ["N", "4c", 0, 0.2515, 0.25], ["Te", "4c", 0, 0.6067, 0.25]], "relaxed_in": "r²SCAN+rVV10", "starting_structure": "a calculated one from the Alexandria database"}, "ground_state": {"method": "r²SCAN+rVV10", "program": "dft", "energy_above_hull_meV_per_atom": 28, "magnetic_order": "none"}, "notes_on_the_results": {"notes": ["By Löwdin's projections, Bi's p orbital along the axis of Vzz holds 1.44 electrons, and the two across it 1.41 each on average. These counts move charge from anions to cations, so they compare only between sites with like neighbours, and to about 0.03 electron. In our tests an imbalance of under 0.2 electron followed the gradient poorly."]}, "run_times": {"this_property": ["r²SCAN+rVV10 single point with electric field gradients (14 atoms, 120 k-points, 800 eV cutoff): 62 s on 4 vCPUs (AMD EPYC).", "r²SCAN+rVV10 single point (14 atoms, 120 k-points): 34 s on 4 vCPUs (AMD EPYC).", "Together these used 6.4 vCPU-minutes."]}}